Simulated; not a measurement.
{"formula": "C10H18O6Zn", "space_group": "P2_1/c", "property": "band gap", "method": {"name": "HSE06, without phonons or spin–orbit coupling, but for the values that name the coupling", "program": "dft", "known_error": "In our tests on crystals of molecules or rare-gas atoms, HSE06's gap was 2 to 4.6 eV narrower than our G₀W₀'s and 3.8 narrower than one measured band gap, though 0.3 above one edge of absorption."}, "notes": ["Coordinates of k are in the reciprocal axes of the conventional cell."], "structure": {"cell": {"a": 10.657, "b": 5.273, "c": 10.959, "beta": 105.7}, "sites": [["Zn", "2a", 0, 0, 0], ["H", "4e", 0.0664, 0.2147, 0.7304], ["H", "4e", 0.0899, 0.0388, 0.6235], ["H", "4e", 0.2572, 0.555, 0.8963], ["H", "4e", 0.2904, 0.1649, 0.2896], ["H", "4e", 0.3422, 0.6472, 0.2879], ["H", "4e", 0.3577, 0.0369, 0.6593], ["H", "4e", 0.4093, 0.1105, 0.4368], ["H", "4e", 0.4196, 0.0468, 0.0689], ["H", "4e", 0.4661, 0.7215, 0.212], ["C", "4e", 0.2393, 0.1728, 0.9474], ["C", "4e", 0.2689, 0.6791, 0.6067], ["C", "4e", 0.3053, 0.1259, 0.3904], ["C", "4e", 0.3152, 0.0169, 0.0434], ["C", "4e", 0.3662, 0.6562, 0.1972], ["O", "4e", 0.0643, 0.2106, 0.6408], ["O", "4e", 0.1164, 0.1576, 0.9021], ["O", "4e", 0.1498, 0.7321, 0.5927]], "relaxed_in": "r²SCAN+rVV10", "starting_structure": "a measured one from the Crystallography Open Database"}, "values": {"band_gap_eV": 4.18, "gap_type": "indirect", "valence_top_at": "zone-boundary point k = (0.5, 0.5, 0)", "conduction_bottom_at": "zone-boundary point k = (0.5, 0, 0)", "least_direct_gap_eV": 4.28, "least_direct_gap_at": "zone-boundary point k = (0.5, 0, 0)", "band_gap_with_spin_orbit_eV": 4.18}, "ground_state": {"method": "r²SCAN+rVV10", "program": "dft", "energy_above_hull_meV_per_atom": 114, "band_gap_eV": 3.19, "magnetic_order": "none"}, "notes_on_the_results": {"notes": ["Spin–orbit coupling doesn't change the gap in r²SCAN on this structure, and so is taken not to change HSE06's."]}, "run_times": {"this_property": ["HSE06 single point with band energies (70 atoms, 12 k-points, bands at 6 k-points): 36 s on 16 vCPUs (Intel Xeon).", "r²SCAN single point, 2 runs (70 atoms): 14 s (24 k-points) and 24 s (72 k-points) on 16 vCPUs (Intel Xeon).", "r²SCAN single point with band energies, 2 runs (70 atoms, 24 k-points): 15 s (bands at 47 k-points) and 25 s (bands at 17 k-points) on 16 vCPUs.", "r²SCAN+SOC single point with band energies (70 atoms, 24 k-points, with a search for the band edges over many further k-points): 49 s on 16 vCPUs (Intel Xeon).", "Together these used 43 vCPU-minutes.", "Of these, the runs added for a study of the band edges with spin–orbit coupling (methods run: r²SCAN, r²SCAN+SOC) used 34 vCPU-minutes.", "A calculation may also rest on runs that weren't added for it."]}}